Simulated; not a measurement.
{"formula": "Hg2CdZnS4", "space_group": "I-42m", "property": "quasiparticle band gap", "method": {"name": "G₀W₀ from r²SCAN, without phonons or spin–orbit coupling, but for the values that name the coupling", "program": "dft", "known_error": "In our tests on 16 semiconductors with heavy atoms, none an oxide, G₀W₀ from r²SCAN missed the measured band gap by 0.2 eV on average without spin–orbit coupling, and by 0.13 with it."}, "notes": ["For the gap with spin–orbit coupling, each band edge is moved as the coupling moves it in r²SCAN.", "The DFT code gives the quasiparticle levels, and our own scripts extrapolate them in plane waves and k-points and interpolate them onto a denser mesh of k-points."], "values": {"band_gap_eV": 1.42, "gap_type": "direct", "valence_top_at": "Γ", "conduction_bottom_at": "Γ", "least_direct_gap_eV": 1.42, "numerical_error_eV": 0.07, "quasiparticle_weight_at_valence_top": 0.75, "quasiparticle_weight_at_conduction_bottom": 0.79, "gap_between_the_same_states_in_r²SCAN_eV": 0.76, "gap_between_the_same_states_with_bare_exchange_eV": 6.6, "band_gap_with_spin_orbit_eV": 1.4, "least_direct_gap_with_spin_orbit_eV": 1.4}, "structure": {"cell": {"a": 5.783, "c": 11.514}, "sites": [["Hg", "4d", 0, 0.5, 0.25], ["Cd", "2a", 0, 0, 0], ["Zn", "2b", 0, 0, 0.5], ["S", "8i", 0.2349, 0.2349, 0.3835]], "relaxed_in": "r²SCAN", "starting_structure": "a calculated one from the Alexandria database"}, "ground_state": {"method": "r²SCAN", "program": "dft", "energy_above_hull_meV_per_atom": 24, "band_gap_eV": 0.76, "band_gap_with_spin_orbit_eV": 0.75, "magnetic_order": "none"}, "notes_on_the_results": {"notes": ["On 147 k-points, with the screening and the empty bands cut off at 100 eV, G₀W₀'s gap is an unconverged 1.25 eV. Extrapolating the mesh, from 75 and 147 points, changes that by +0.04 eV. Extrapolating the basis, by runs with harder PAW files and cutoffs of up to 260 eV on a coarser mesh, and by a remainder that is fitted to higher cutoffs in small cells, changes it by +0.13 eV. The numerical error is about ±0.07 eV, mostly from the basis.", "Spin–orbit coupling changes r²SCAN's gap by under 0.02 eV."]}, "run_times": {"this_property": ["G₀W₀@r²SCAN quasiparticle energies with their ground state, 5 runs (8 atoms): from 10 s (4 k-points, 485 bands, 100 eV screening cutoff) to 62 s (4 k-points, 1,885 bands, 260 eV screening cutoff) on 4 vCPUs (AMD EPYC), summing to 2.3 min.", "G₀W₀@r²SCAN quasiparticle energies with their ground state, 2 runs (8 atoms, 485 bands, 100 eV screening cutoff): 20 s (75 k-points) and 50 s (147 k-points) on 16 vCPUs (AMD EPYC).", "r²SCAN single point with band energies (8 atoms, 147 k-points, bands at 24 k-points): 12 s on 4 vCPUs (AMD EPYC).", "r²SCAN+SOC single point with band energies (8 atoms, 75 k-points, with a search for the band edges over many further k-points): 13 s on 16 vCPUs (AMD EPYC).", "Together these used 32 vCPU-minutes."]}}